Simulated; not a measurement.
{"subject": "A step of wet etching: the Ge–O bond of Ge(OH)₂F–OSiH₃, attacked in water by OH⁻, with 3 further water molecules", "context": "The cluster is a free molecule that stands for one site of SiGe's oxide, with no lattice to hold it. The etchant is met in TMAH, KOH and ammonia baths. Clusters and etchants are crossed systematically, so this needn't be a workable etch, and one step's rate isn't a film's etch rate.", "cluster_smiles": "[OH][Ge:1]([OH])([F])[O:2][SiH3]", "etchant_smiles": "[OH-:3]", "numbered_atoms": "1 is the centre, 2 leaves it, and 3 or an atom like it attacks. Protons on N, O, S and halogens are free to move, so the names are of the starting forms.", "total_charge": -1, "method": {"search": "A learned potential (OrbMol-v2), with a correction for the solvent that we fitted to DFT, searched at random for the complexes, intermediates and saddles, with protons passing directly or by way of the other molecules. It kept only paths on which the named etchant breaks the named bond, though a water may bind the centre too, and which leave the cluster's other bonds whole. So an attack by another of the molecules, on another bond or on a capping group may be faster. Most of that search ran on a quicker network that we taught to copy the potential, which then refined the lowest. All structures are closed shells, so no path by way of radicals, or of the solid's own electrons and holes, was searched.", "structures_and_vibrations": "B3LYP-D4 in PySCF, in a C-PCM continuum of water with SMD's radii (but at least 2 Å for metals), then converged the lowest candidates, followed each saddle downhill to both its ends by relaxations in short steps, and gave the vibrations, by differences of its forces. Its basis is def2-SVP on H to F, and def2-TZVP on heavier atoms without the main groups' f functions, with diffuse functions on N, chalcogens and halogens. Every structure, vibration and energy here is from DFT or beyond. ", "energies": "Final energies are single points by PySCF, in the def2-TZVPD basis with density fitting, in SMD's continuum of water at 25 °C, with SMD18's radii for Br and I and at least 2 Å for each metal. Elements past Kr have def2's scalar-relativistic core potentials, and there is no other relativity, no spin–orbit coupling and no counterpoise correction. The second continuum is C-PCM, with 1.2 times the van der Waals radii (1.32 Å for H, and at least 2.4 Å for metals) and no surface tensions. The values in a vacuum are on the same structures. There most ions with two or more negative charges don't bind their last electrons, which only the basis holds in. CCSD(T) is a composite estimate of its basis limit in a vacuum, with ωB97M-V's solvation energy added: Hartree–Fock in quadruple zeta, MP2's correlation extrapolated from triple and quadruple zeta (both by PySCF), and Psi4's DLPNO-CCSD(T) less its local MP2 in triple zeta, with its normal cut-offs, but for a tight one on pairs and looser ones on triples. The bases are jun-cc-pV(n+d)Z for H, B to F and Al to Cl, cc-pwCVnZ for the d block, and aug-cc-pwCVnZ less its highest diffuse shell for the heavier p block, with core potentials from Cu on. The d block's outer cores and the heavier p block's d shells are correlated, and other cores are frozen. On 14 small reactions of ours, the local approximation was 0.014 eV (0.6% of their mean size) from canonical CCSD(T) on average, and at most 0.04 eV (3%), and bound every complex a little too weakly.", "charges_and_bond_orders": "Charges, Wiberg's bond orders (both in intrinsic atomic orbitals) and frontier levels are ωB97M-V's in SMD. Atoms are numbered by their lines in that point's own structure, and angles are in degrees.", "free_energies": "A free energy adds to each method's energy the zero-point and thermal terms of a rigid rotor and harmonic oscillator, with Grimme's free-rotor entropy for soft modes, at 1 mol/L. Each state is the lowest arrangement that was found for it, with no symmetry number or entropy of conformers, so values are for one bond. Changes of conformer and of hydrogen bonds, the moves of protons away from an intermediate's centre or within the reactants' and products' complexes, and a metal's uptake of water are all taken to be fast.", "barriers_and_rates": "The barrier is the largest rise in free energy along the path, from the separate reactants, their complex, or any intermediate that is reached before that rise's top. B3LYP-D4, with estimated thermal terms, judges which minima off the path are so reached. But where such a minimum seemed deep enough to raise the barrier, and its way in lay within about 30 kJ/mol of that top, ωB97M-V at 25 °C settles it for all methods. Every method's barrier is along the path that is lowest by ωB97M-V, which needn't be its own lowest. Rates are Eyring's, with no tunnelling or recrossing. The continuum is that of pure water at 25 °C at every temperature, which is a rough stand-in for a hot or concentrated bath, and its own entropy is counted in the energy. Bringing molecules together costs a gas's entropy here, so a barrier from the separate reactants probably grows too fast with temperature, by roughly 15 kJ/mol in 100 K, and these rates give no reliable activation energy."}, "known_errors": "These calculations missed their check against measurements, in every method. On 31 measured rates of molecules in water, ωB97M-V's barriers are 13 kJ/mol (17%) off on average, which is over a hundredfold in rate. It orders 49 of 53 clearly different pairs of molecules' rates rightly, but its differences are about as far off as the measured ones are large. Against 19 etch rates of Si, Ge and their compounds, each taken as one site's barrier, it's 27 kJ/mol (30%) off, and orders only 16 of 21 clear pairs rightly, so it doesn't predict selectivities. Its 22 activation energies are 30 kJ/mol (51%) too low on average. No molecule tested an oxidation, fluoride's attack on Si, or any bond of Si or Ge but Si–O, and nothing tested HfO₂, ZrO₂, a low-k film or any III–V compound but AlN. Water's own path also runs in such a bath, so a barrier above water's doesn't mean that this etchant slows the step. In our own tests, three new searches in place of the one, with an earlier and less thorough way of following them up, moved 102 barriers by 4 kJ/mol (6%) on average, 13 of them by over 10, and by at most 26. Converging and vibrating the structures again in a triple-zeta basis on every atom moved 21 smaller cases' barriers by 1.2 kJ/mol (1.4%) on average, and by at most 4. The forces leave out the grid's response. Adding it, on a finer grid, moved 34 structures' free energies by 0.3 kJ/mol on average (0.4% of a typical barrier), and by at most 3.", "separate_reactants": {"about": "The zero of every level is the cluster alone at 1 mol/L, and the etchant together with its waters at 1 mol/L, each in the continuum.", "cluster": {"centre": "Ge2", "centre's_charge": 1.88, "centre's_neighbours": [{"atoms": "Ge2–O5", "group": "O(Si), which leaves", "length_ang": 1.743, "bond_order": 0.77, "charge": -0.97, "hydrogen_bonds_accepted": 0}, {"atoms": "Ge2–O1", "group": "OH", "length_ang": 1.756, "bond_order": 0.81, "charge": -0.85, "hydrogen_bonds_accepted": 0, "angle_from_the_leaving_atom": 109}, {"atoms": "Ge2–O3", "group": "OH", "length_ang": 1.758, "bond_order": 0.81, "charge": -0.85, "hydrogen_bonds_accepted": 0, "angle_from_the_leaving_atom": 114}, {"atoms": "Ge2–F4", "group": "F", "length_ang": 1.76, "bond_order": 0.62, "charge": -0.57, "hydrogen_bonds_accepted": 0, "angle_from_the_leaving_atom": 105}], "highest_filled_eV": -11.279, "lowest_empty_eV": 0.424, "imaginary_modes_counted_as_real_per_cm": ["40i", "33i"]}, "etchant_with_its_waters": {"molecules": "OH⁻ + 3 H₂O", "highest_filled_eV": -9.85}}, "mechanism": "associative: the centre takes a new group, and the bond breaks afterwards", "lowest_path_found": [{"point": "the reactants' complex", "molecules": "GeSiH₄O₃F⁻ + 4 H₂O", "free_energy_at_25_C_kJ_per_mol": {"ωB97M-V": -22.1, "PBE0-D3(BJ)": -24.7, "r²SCAN-D4": -30.2, "LC-ωPBE-D3(BJ)": -16.8, "ωB97M-V in C-PCM": -29.7}, "energy_without_thermal_terms_by_ωB97M-V_kJ_per_mol": -103.8, "centre": "Ge2", "centre's_charge": 1.76, "centre's_neighbours": [{"atoms": "Ge2–O5", "group": "O(Si), which leaves", "length_ang": 1.784, "bond_order": 0.69, "charge": -0.99, "hydrogen_bonds_accepted": 0}, {"atoms": "Ge2–O1", "group": "OH", "length_ang": 1.772, "bond_order": 0.78, "charge": -0.91, "hydrogen_bonds_accepted": 0, "angle_from_the_leaving_atom": 107}, {"atoms": "Ge2–O3", "group": "O", "length_ang": 1.708, "bond_order": 1.04, "charge": -1.02, "hydrogen_bonds_accepted": 2, "angle_from_the_leaving_atom": 115}, {"atoms": "Ge2–F4", "group": "F", "length_ang": 1.784, "bond_order": 0.58, "charge": -0.6, "hydrogen_bonds_accepted": 0, "angle_from_the_leaving_atom": 101}]}, {"point": "held point 1", "what": "No clearly lower saddle was found for this part, in which Ge2–O9 forms. So B3LYP-D4 held that bond at a series of lengths, and relaxed each structure from its neighbour, starting from an arrangement that the learned potential had searched for. All of that scan lies under a minimum with the bond whole, in another arrangement, so this is that minimum, with the bond held. Any barrier between the two arrangements isn't counted.", "scan's_lengths_ang": [2.18, 2.24, 2.4, 2.56], "scan's_B3LYP-D4_energies_above_a_minimum_with_the_bond_whole_kJ_per_mol": [-0.6, -1.3, -2.0, -3.6], "free_energy_at_25_C_kJ_per_mol": {"ωB97M-V": -8.3, "PBE0-D3(BJ)": -3.0, "r²SCAN-D4": -16.3, "LC-ωPBE-D3(BJ)": 1.4, "ωB97M-V in C-PCM": -14.5}, "energy_without_thermal_terms_by_ωB97M-V_kJ_per_mol": -89.4, "note": "By ωB97M-V, with the thermal terms, it lies under a neighbouring minimum, and so is no barrier from that side.", "centre": "Ge2", "centre's_charge": 1.71, "centre's_neighbours": [{"atoms": "Ge2–O5", "group": "O(Si), which leaves", "length_ang": 1.799, "bond_order": 0.67, "charge": -0.99, "hydrogen_bonds_accepted": 0}, {"atoms": "Ge2–O1", "group": "OH", "length_ang": 1.802, "bond_order": 0.73, "charge": -0.89, "hydrogen_bonds_accepted": 0, "angle_from_the_leaving_atom": 115}, {"atoms": "Ge2–O3", "group": "O", "length_ang": 1.727, "bond_order": 0.98, "charge": -1.03, "hydrogen_bonds_accepted": 2, "angle_from_the_leaving_atom": 120}, {"atoms": "Ge2–F4", "group": "F", "length_ang": 1.86, "bond_order": 0.48, "charge": -0.64, "hydrogen_bonds_accepted": 0, "angle_from_the_leaving_atom": 92}, {"atoms": "Ge2–O9", "group": "OH₂", "length_ang": 2.175, "bond_order": 0.29, "charge": -0.73, "hydrogen_bonds_accepted": 0, "angle_from_the_leaving_atom": 83}], "other_imaginary_modes_counted_as_real_per_cm": ["5i"]}, {"point": "intermediate 1", "what": "an adduct", "molecules": "GeSiH₆O₄F⁻ + 3 H₂O", "free_energy_at_25_C_kJ_per_mol": {"ωB97M-V": -7.7, "PBE0-D3(BJ)": -2.4, "r²SCAN-D4": -15.7, "LC-ωPBE-D3(BJ)": 2.0, "ωB97M-V in C-PCM": -13.9}, "energy_without_thermal_terms_by_ωB97M-V_kJ_per_mol": -89.4, "centre": "Ge2", "centre's_charge": 1.71, "centre's_neighbours": [{"atoms": "Ge2–O5", "group": "O(Si), which leaves", "length_ang": 1.799, "bond_order": 0.67, "charge": -0.99, "hydrogen_bonds_accepted": 0}, {"atoms": "Ge2–O1", "group": "OH", "length_ang": 1.802, "bond_order": 0.73, "charge": -0.89, "hydrogen_bonds_accepted": 0, "angle_from_the_leaving_atom": 115}, {"atoms": "Ge2–O3", "group": "O", "length_ang": 1.727, "bond_order": 0.98, "charge": -1.03, "hydrogen_bonds_accepted": 2, "angle_from_the_leaving_atom": 120}, {"atoms": "Ge2–F4", "group": "F", "length_ang": 1.86, "bond_order": 0.48, "charge": -0.64, "hydrogen_bonds_accepted": 0, "angle_from_the_leaving_atom": 92}, {"atoms": "Ge2–O9", "group": "OH₂", "length_ang": 2.175, "bond_order": 0.29, "charge": -0.73, "hydrogen_bonds_accepted": 0, "angle_from_the_leaving_atom": 83}], "imaginary_modes_counted_as_real_per_cm": ["6i"]}, {"point": "saddle 1", "what": "Between the two ends of its descents, H22 moves from O10 to O7.", "unstable_mode_per_cm": "847i", "that_mode_mostly_changes": ["O10–H22", "O7–H22"], "free_energy_at_25_C_kJ_per_mol": {"ωB97M-V": 2.5, "PBE0-D3(BJ)": 5.0, "r²SCAN-D4": -12.5, "LC-ωPBE-D3(BJ)": 11.1, "ωB97M-V in C-PCM": -5.8}, "energy_without_thermal_terms_by_ωB97M-V_kJ_per_mol": -74.5, "centre": "Ge2", "centre's_charge": 1.73, "centre's_neighbours": [{"atoms": "Ge2–O5", "group": "O(Si), which leaves", "length_ang": 1.802, "bond_order": 0.67, "charge": -1.0, "hydrogen_bonds_accepted": 0}, {"atoms": "Ge2–O1", "group": "OH₂", "length_ang": 2.07, "bond_order": 0.35, "charge": -0.71, "hydrogen_bonds_accepted": 0, "angle_from_the_leaving_atom": 84}, {"atoms": "Ge2–O3", "group": "OH", "length_ang": 1.804, "bond_order": 0.72, "charge": -0.89, "hydrogen_bonds_accepted": 0, "angle_from_the_leaving_atom": 117}, {"atoms": "Ge2–F4", "group": "F", "length_ang": 1.866, "bond_order": 0.48, "charge": -0.64, "hydrogen_bonds_accepted": 0, "angle_from_the_leaving_atom": 91}, {"atoms": "Ge2–O7", "group": "OH", "length_ang": 1.738, "bond_order": 0.93, "charge": -1.0, "hydrogen_bonds_accepted": 0, "angle_from_the_leaving_atom": 119}], "other_changing_bonds": [{"atoms": "O7–H22", "length_ang": 1.208, "bond_order": 0.43}, {"atoms": "O10–H22", "length_ang": 1.217, "bond_order": 0.43}]}, {"point": "intermediate 2", "what": "an adduct", "molecules": "GeSiH₇O₄F + OH⁻ + 2 H₂O", "free_energy_at_25_C_kJ_per_mol": {"ωB97M-V": 0.9, "PBE0-D3(BJ)": 3.3, "r²SCAN-D4": -13.0, "LC-ωPBE-D3(BJ)": 8.6, "ωB97M-V in C-PCM": -10.3}, "energy_without_thermal_terms_by_ωB97M-V_kJ_per_mol": -82.8, "centre": "Ge2", "centre's_charge": 1.76, "centre's_neighbours": [{"atoms": "Ge2–O5", "group": "O(Si), which leaves", "length_ang": 1.793, "bond_order": 0.68, "charge": -0.99, "hydrogen_bonds_accepted": 0}, {"atoms": "Ge2–O1", "group": "OH₂", "length_ang": 2.015, "bond_order": 0.4, "charge": -0.71, "hydrogen_bonds_accepted": 0, "angle_from_the_leaving_atom": 85}, {"atoms": "Ge2–O3", "group": "OH", "length_ang": 1.798, "bond_order": 0.73, "charge": -0.89, "hydrogen_bonds_accepted": 0, "angle_from_the_leaving_atom": 120}, {"atoms": "Ge2–F4", "group": "F", "length_ang": 1.856, "bond_order": 0.49, "charge": -0.64, "hydrogen_bonds_accepted": 0, "angle_from_the_leaving_atom": 92}, {"atoms": "Ge2–O7", "group": "OH", "length_ang": 1.767, "bond_order": 0.81, "charge": -0.92, "hydrogen_bonds_accepted": 0, "angle_from_the_leaving_atom": 118}]}, {"point": "saddle 2", "what": "Between the two ends of its descents, H16 moves from O8 to O10 and H17 moves from O1 to O8.", "unstable_mode_per_cm": "936i", "that_mode_mostly_changes": ["O10–H16", "O8–H16"], "free_energy_at_25_C_kJ_per_mol": {"ωB97M-V": -1.6, "PBE0-D3(BJ)": -1.7, "r²SCAN-D4": -20.3, "LC-ωPBE-D3(BJ)": 4.0, "ωB97M-V in C-PCM": -12.4}, "energy_without_thermal_terms_by_ωB97M-V_kJ_per_mol": -77.4, "note": "By ωB97M-V, with the thermal terms, it lies under a neighbouring minimum, and so is no barrier from that side.", "centre": "Ge2", "centre's_charge": 1.76, "centre's_neighbours": [{"atoms": "Ge2–O5", "group": "O(Si), which leaves", "length_ang": 1.795, "bond_order": 0.68, "charge": -0.99, "hydrogen_bonds_accepted": 0}, {"atoms": "Ge2–O1", "group": "OH₂", "length_ang": 1.981, "bond_order": 0.43, "charge": -0.73, "hydrogen_bonds_accepted": 0, "angle_from_the_leaving_atom": 86}, {"atoms": "Ge2–O3", "group": "OH", "length_ang": 1.798, "bond_order": 0.73, "charge": -0.89, "hydrogen_bonds_accepted": 0, "angle_from_the_leaving_atom": 120}, {"atoms": "Ge2–F4", "group": "F", "length_ang": 1.861, "bond_order": 0.48, "charge": -0.64, "hydrogen_bonds_accepted": 0, "angle_from_the_leaving_atom": 91}, {"atoms": "Ge2–O7", "group": "OH", "length_ang": 1.778, "bond_order": 0.79, "charge": -0.91, "hydrogen_bonds_accepted": 0, "angle_from_the_leaving_atom": 118}], "other_changing_bonds": [{"atoms": "O1–H17", "length_ang": 1.063, "bond_order": 0.59}, {"atoms": "O8–H16", "length_ang": 1.195, "bond_order": 0.45}, {"atoms": "O8–H17", "length_ang": 1.447, "bond_order": 0.25}, {"atoms": "O10–H16", "length_ang": 1.233, "bond_order": 0.42}]}, {"point": "intermediate 3", "what": "an adduct", "molecules": "GeSiH₆O₄F⁻ + 3 H₂O", "free_energy_at_25_C_kJ_per_mol": {"ωB97M-V": -65.2, "PBE0-D3(BJ)": -55.9, "r²SCAN-D4": -67.1, "LC-ωPBE-D3(BJ)": -55.4, "ωB97M-V in C-PCM": -73.9}, "energy_without_thermal_terms_by_ωB97M-V_kJ_per_mol": -150.6, "centre": "Ge2", "centre's_charge": 1.75, "centre's_neighbours": [{"atoms": "Ge2–O5", "group": "O(Si), which leaves", "length_ang": 1.872, "bond_order": 0.56, "charge": -1.0, "hydrogen_bonds_accepted": 1}, {"atoms": "Ge2–O1", "group": "OH", "length_ang": 1.805, "bond_order": 0.72, "charge": -0.88, "hydrogen_bonds_accepted": 0, "angle_from_the_leaving_atom": 91}, {"atoms": "Ge2–O3", "group": "OH", "length_ang": 1.814, "bond_order": 0.69, "charge": -0.85, "hydrogen_bonds_accepted": 1, "angle_from_the_leaving_atom": 92}, {"atoms": "Ge2–F4", "group": "F", "length_ang": 1.879, "bond_order": 0.47, "charge": -0.66, "hydrogen_bonds_accepted": 0, "angle_from_the_leaving_atom": 179}, {"atoms": "Ge2–O7", "group": "OH", "length_ang": 1.815, "bond_order": 0.69, "charge": -0.86, "hydrogen_bonds_accepted": 1, "angle_from_the_leaving_atom": 91}]}, {"point": "saddle 3", "what": "Between the two ends of its descents, Ge2–O5 breaks.", "unstable_mode_per_cm": "90i", "that_mode_mostly_changes": ["Ge2–O5"], "free_energy_at_25_C_kJ_per_mol": {"ωB97M-V": -12.9, "PBE0-D3(BJ)": -12.0, "r²SCAN-D4": -21.8, "LC-ωPBE-D3(BJ)": -5.6, "ωB97M-V in C-PCM": -22.0}, "energy_without_thermal_terms_by_ωB97M-V_kJ_per_mol": -91.1, "centre": "Ge2", "centre's_charge": 1.8, "centre's_neighbours": [{"atoms": "Ge2–O5", "group": "O(Si), which leaves", "length_ang": 2.775, "bond_order": 0.09, "charge": -1.04, "hydrogen_bonds_accepted": 3}, {"atoms": "Ge2–O1", "group": "OH", "length_ang": 1.762, "bond_order": 0.8, "charge": -0.89, "hydrogen_bonds_accepted": 0, "angle_from_the_leaving_atom": 86}, {"atoms": "Ge2–O3", "group": "OH", "length_ang": 1.766, "bond_order": 0.8, "charge": -0.89, "hydrogen_bonds_accepted": 0, "angle_from_the_leaving_atom": 86}, {"atoms": "Ge2–F4", "group": "F", "length_ang": 1.777, "bond_order": 0.59, "charge": -0.6, "hydrogen_bonds_accepted": 0, "angle_from_the_leaving_atom": 166}, {"atoms": "Ge2–O10", "group": "OH", "length_ang": 1.77, "bond_order": 0.79, "charge": -0.88, "hydrogen_bonds_accepted": 0, "angle_from_the_leaving_atom": 68}]}, {"point": "the products' complex", "molecules": "GeH₄O₄F⁻ + SiH₄O + 2 H₂O", "free_energy_at_25_C_kJ_per_mol": {"ωB97M-V": -50.1, "PBE0-D3(BJ)": -43.1, "r²SCAN-D4": -53.9, "LC-ωPBE-D3(BJ)": -41.1, "ωB97M-V in C-PCM": -60.1}, "energy_without_thermal_terms_by_ωB97M-V_kJ_per_mol": -134.1, "centre": "Ge2", "centre's_charge": 1.76, "centre's_neighbours": [{"atoms": "Ge2–O5", "group": "OH(Si), which leaves", "length_ang": 4.083, "bond_order": 0, "charge": -0.93, "hydrogen_bonds_accepted": 1}, {"atoms": "Ge2–O1", "group": "OH", "length_ang": 1.817, "bond_order": 0.69, "charge": -0.86, "hydrogen_bonds_accepted": 1}, {"atoms": "Ge2–O3", "group": "OH", "length_ang": 1.807, "bond_order": 0.72, "charge": -0.89, "hydrogen_bonds_accepted": 0}, {"atoms": "Ge2–F4", "group": "F", "length_ang": 1.898, "bond_order": 0.45, "charge": -0.67, "hydrogen_bonds_accepted": 0}, {"atoms": "Ge2–O7", "group": "OH", "length_ang": 1.813, "bond_order": 0.69, "charge": -0.85, "hydrogen_bonds_accepted": 1}, {"atoms": "Ge2–O10", "group": "OH", "length_ang": 1.862, "bond_order": 0.59, "charge": -0.86, "hydrogen_bonds_accepted": 1}]}], "barrier": {"at_25_C_kJ_per_mol": {"ωB97M-V": 52.3, "PBE0-D3(BJ)": 43.8, "r²SCAN-D4": 45.2, "LC-ωPBE-D3(BJ)": 49.7, "ωB97M-V in C-PCM": 51.8}, "range_over_the_methods_kJ_per_mol": 8.5, "that_range_as_percent_of_ωB97M-V's_barrier": 16, "by_ωB97M-V_it_runs": "from intermediate 3 to saddle 3", "its_parts_by_ωB97M-V_kJ_per_mol": {"energy_in_a_vacuum": 61.0, "the_continuum": -1.5, "zero_point_energy": -6.9, "thermal_enthalpy": -0.4, "minus_T_times_entropy": 0.0}, "the_same_rise_by_the_structures'_B3LYP-D4_kJ_per_mol": 44.3}, "rates": [{"celsius": 25, "barrier_by_ωB97M-V_kJ_per_mol": 52.3, "log10_of_the_rate_per_second_with_1_mol_per_L_of_etchant": {"ωB97M-V": 3.6, "PBE0-D3(BJ)": 5.1, "r²SCAN-D4": 4.9, "LC-ωPBE-D3(BJ)": 4.1, "ωB97M-V in C-PCM": 3.7}}, {"celsius": 80, "barrier_by_ωB97M-V_kJ_per_mol": 52.6, "log10_of_the_rate_per_second_with_1_mol_per_L_of_etchant": {"ωB97M-V": 5.1, "PBE0-D3(BJ)": 6.3, "r²SCAN-D4": 6.1, "LC-ωPBE-D3(BJ)": 5.5, "ωB97M-V in C-PCM": 5.1}}], "another_path": {"mechanism": "associative: the centre takes a new group, and the bond breaks afterwards", "points": ["the reactants' complex", {"point": "saddle 4", "what": "Between the two ends of its descents, Ge2–O10 forms, H12 moves from O7 to O3 and H21 moves from O10 to O7.", "unstable_mode_per_cm": "897i", "that_mode_mostly_changes": ["O7–H12", "O3–H12"], "free_energy_at_25_C_kJ_per_mol": {"ωB97M-V": 4.8, "PBE0-D3(BJ)": 4.6, "r²SCAN-D4": -10.0, "LC-ωPBE-D3(BJ)": 9.7, "ωB97M-V in C-PCM": -3.5}, "energy_without_thermal_terms_by_ωB97M-V_kJ_per_mol": -67.3, "centre": "Ge2", "centre's_charge": 1.75, "centre's_neighbours": [{"atoms": "Ge2–O5", "group": "O(Si), which leaves", "length_ang": 1.787, "bond_order": 0.7, "charge": -0.98, "hydrogen_bonds_accepted": 0}, {"atoms": "Ge2–O1", "group": "OH", "length_ang": 1.806, "bond_order": 0.7, "charge": -0.85, "hydrogen_bonds_accepted": 1, "angle_from_the_leaving_atom": 117}, {"atoms": "Ge2–O3", "group": "OH", "length_ang": 1.755, "bond_order": 0.86, "charge": -0.93, "hydrogen_bonds_accepted": 1, "angle_from_the_leaving_atom": 119}, {"atoms": "Ge2–F4", "group": "F", "length_ang": 1.835, "bond_order": 0.52, "charge": -0.64, "hydrogen_bonds_accepted": 0, "angle_from_the_leaving_atom": 92}, {"atoms": "Ge2–O10", "group": "OH₂", "length_ang": 2.109, "bond_order": 0.33, "charge": -0.73, "hydrogen_bonds_accepted": 0, "angle_from_the_leaving_atom": 87}], "other_changing_bonds": [{"atoms": "O3–H12", "length_ang": 1.174, "bond_order": 0.46}, {"atoms": "O7–H12", "length_ang": 1.259, "bond_order": 0.39}, {"atoms": "O7–H21", "length_ang": 1.45, "bond_order": 0.25}, {"atoms": "O10–H21", "length_ang": 1.061, "bond_order": 0.6}]}, "intermediate 3", "saddle 3", "the products' complex"], "barrier_at_25_C_kJ_per_mol": {"ωB97M-V": 52.3, "PBE0-D3(BJ)": 43.8, "r²SCAN-D4": 45.2, "LC-ωPBE-D3(BJ)": 49.7, "ωB97M-V in C-PCM": 51.8}}, "net_reaction": {"about": "That bond's reaction with the neutral reagent, between separate molecules in the continuum with no explicit water, each at 1 mol/L but for water, which is pure. Against eight measured equilibria, ωB97M-V's net reactions are 28 kJ/mol (109%) too favourable for the four in which HF replaces a borate's OH, and 6 (47%) off on average for the rest.", "smiles": "O + [OH][Ge]([OH])([F])[O][SiH3] >> O[SiH3] + [OH][Ge]([OH])([OH])[F]", "free_energy_at_25_C_kJ_per_mol": {"ωB97M-V": -3.4, "PBE0-D3(BJ)": -3.7, "r²SCAN-D4": -5.0, "LC-ωPBE-D3(BJ)": -1.7, "CCSD(T)": -2.1, "ωB97M-V in C-PCM": -1.2}, "energy_without_thermal_terms_by_ωB97M-V_kJ_per_mol": 10.1}, "other_saddles_or_held_points": {"about": "These are the structures' own B3LYP-D4 energies, with no thermal terms, above the reactants' complex. None is on the paths above.", "list": [{"between": ["intermediate 3", "an adduct"], "is_a_saddle": true, "energy_kJ_per_mol": 8.0, "changing_bonds_ang": ["Ge–O 2.61"]}, {"between": ["the products' complex", "an adduct"], "is_a_saddle": true, "energy_kJ_per_mol": 23.6, "changing_bonds_ang": ["Ge–O 2.58"]}, {"between": ["the products' complex", "an adduct"], "is_a_saddle": true, "energy_kJ_per_mol": 37.9, "changing_bonds_ang": ["Ge–O 2.04", "O–H 1.55", "O–H 1.29", "O–H 1.03", "O–H 1.14"]}, {"between": ["intermediate 3", "intermediate 1"], "is_a_saddle": true, "energy_kJ_per_mol": 40.5, "changing_bonds_ang": ["O–H 1.16", "O–H 1.29", "O–H 1.53", "O–H 1.04"]}]}, "starts_in_the_search": 10588, "series": ["Ge–OSiH₃, with OH or F on the centre, in which what changes is the number of F groups on the centre", "Ge(OH)₂F–OSiH₃ with each etchant"], "structures_ang": {"the separate cluster": ["O -0.633 0.822 -1.717", "Ge 0.634 -0.098 -0.923", "O 2.183 0.728 -1.031", "F 0.801 -1.667 -1.704", "O 0.139 -0.452 0.711", "Si -1.137 -0.211 1.744", "H -0.406 1.087 -2.625", "H 2.908 0.235 -0.610", "H -2.384 -0.746 1.149", "H -0.810 -0.936 2.991", "H -1.296 1.237 2.016"], "the reactants' complex": ["O -0.283 -2.533 -0.331", "Ge 0.790 -1.289 -0.994", "O 0.116 0.109 -1.706", "F 1.709 -2.244 -2.190", "O 2.045 -0.983 0.236", "Si 2.925 0.288 0.801", "O -0.303 2.125 -0.055", "O -2.543 0.041 -1.852", "O -2.455 -1.227 0.612", "O -1.014 0.626 2.100", "H -1.107 -2.116 0.047", "H -0.218 0.194 2.445", "H 4.276 -0.210 1.157", "H 3.047 1.355 -0.224", "H 2.282 0.854 2.012", "H 0.494 2.673 -0.006", "H -1.540 0.084 -1.849", "H -2.834 0.964 -1.822", "H -1.991 -0.574 1.188", "H -2.617 -0.738 -0.230", "H -0.088 1.389 -0.705", "H -0.690 1.211 1.367"], "held point 1": ["O -0.946 -2.564 -0.998", "Ge 0.026 -1.069 -0.739", "O -0.223 0.375 -1.652", "F 1.493 -1.754 -1.655", "O 0.928 -1.021 0.818", "Si 2.544 -0.968 1.115", "O 0.417 2.482 -0.228", "O -2.789 0.905 -1.500", "O -1.656 -0.570 0.548", "O -0.829 1.548 1.991", "H -0.457 -3.158 -1.589", "H -0.176 1.295 2.661", "H 2.707 -0.573 2.537", "H 3.192 -2.289 0.915", "H 3.227 0.035 0.259", "H 0.208 1.673 -0.801", "H -3.257 0.427 -2.200", "H -1.806 0.746 -1.676", "H -1.366 0.170 1.154", "H -2.319 -0.146 -0.047", "H 1.384 2.505 -0.164", "H -0.301 1.949 1.250"], "intermediate 1": ["O -0.946 -2.564 -0.998", "Ge 0.026 -1.069 -0.739", "O -0.223 0.375 -1.652", "F 1.493 -1.754 -1.655", "O 0.928 -1.021 0.818", "Si 2.544 -0.968 1.115", "O 0.417 2.482 -0.228", "O -2.789 0.905 -1.500", "O -1.656 -0.570 0.548", "O -0.829 1.548 1.991", "H -0.457 -3.158 -1.589", "H -0.176 1.295 2.661", "H 2.707 -0.573 2.537", "H 3.192 -2.289 0.915", "H 3.227 0.035 0.259", "H 0.208 1.673 -0.801", "H -3.257 0.427 -2.200", "H -1.806 0.746 -1.676", "H -1.366 0.170 1.154", "H -2.319 -0.146 -0.047", "H 1.384 2.505 -0.164", "H -0.301 1.949 1.250"], "saddle 1": ["O -0.638 0.599 0.959", "Ge 0.125 0.876 -0.946", "O 0.095 2.614 -0.463", "F 0.553 1.333 -2.704", "O -1.434 0.141 -1.470", "Si -2.043 -0.096 -2.981", "O 1.507 -0.148 -0.698", "O 1.355 0.927 2.716", "O -0.676 -2.038 1.424", "O 1.851 -1.302 1.407", "H -0.806 -0.372 1.128", "H 0.397 3.151 -1.212", "H -3.326 -0.823 -2.807", "H -2.319 1.184 -3.680", "H -1.145 -0.923 -3.826", "H 1.680 0.048 2.357", "H 0.035 0.848 1.656", "H 1.101 0.755 3.635", "H 0.320 -1.937 1.490", "H -0.973 -2.285 2.312", "H 2.659 -1.831 1.351", "H 1.680 -0.723 0.350"], "intermediate 2": ["O -1.245 -0.243 0.253", "Ge 0.101 0.036 -1.220", "O -1.037 -0.950 -2.202", "F 1.173 0.367 -2.698", "O -0.219 1.785 -0.988", "Si 0.323 3.103 -1.816", "O 1.444 -0.697 -0.337", "O -0.222 0.659 2.502", "O -1.119 -2.713 1.156", "O 0.975 -1.559 2.065", "H -1.313 -1.218 0.508", "H -0.695 -1.030 -3.107", "H -0.128 3.091 -3.230", "H -0.261 4.289 -1.141", "H 1.802 3.214 -1.780", "H -0.813 0.589 3.266", "H -0.953 0.210 1.107", "H 0.319 -0.211 2.484", "H -0.877 -3.347 0.465", "H -0.234 -2.402 1.570", "H 1.728 -1.945 2.534", "H 1.251 -1.032 0.611"], "saddle 2": ["O -1.242 -0.370 0.161", "Ge 0.085 0.008 -1.260", "O -0.976 -0.976 -2.328", "F 1.188 0.438 -2.696", "O -0.279 1.741 -0.971", "Si 0.315 3.100 -1.692", "O 1.457 -0.720 -0.397", "O -0.479 0.451 2.395", "O -0.965 -2.915 0.980", "O 0.934 -1.488 2.117", "H -1.287 -1.346 0.371", "H -0.596 -1.003 -3.220", "H 1.791 3.194 -1.571", "H -0.061 3.178 -3.125", "H -0.295 4.250 -0.978", "H 0.281 -0.470 2.358", "H -0.968 0.072 1.088", "H 0.048 1.259 2.305", "H -1.628 -3.217 1.619", "H -0.217 -2.536 1.528", "H 1.629 -1.634 2.773", "H 1.267 -1.016 0.541"], "intermediate 3": ["O 0.500 -0.385 2.797", "Ge -0.240 -0.259 1.157", "O -0.250 -1.684 0.033", "F -1.862 -0.906 1.849", "O 1.365 0.378 0.435", "Si 2.782 0.824 1.121", "O -1.098 1.257 0.647", "O 1.162 0.558 -2.342", "O -1.620 1.053 -2.122", "O -2.267 -1.656 -1.836", "H -0.158 -0.710 3.431", "H 0.553 -1.659 -0.512", "H 3.480 -0.317 1.769", "H 3.658 1.344 0.037", "H 2.607 1.899 2.133", "H -2.007 1.230 0.986", "H 0.199 0.741 -2.412", "H 1.297 0.487 -1.370", "H -1.455 1.235 -1.170", "H -1.946 0.124 -2.116", "H -1.586 -1.732 -1.123", "H -3.113 -1.820 -1.392"], "saddle 3": ["O -1.928 -0.057 1.442", "Ge -0.613 1.092 1.673", "O -0.403 2.309 0.410", "F -1.214 2.109 3.001", "O 0.854 -0.585 0.019", "Si 0.625 -2.185 -0.035", "O 3.138 0.738 -0.389", "O -2.677 -0.187 -1.159", "O -0.233 0.812 -1.858", "O 0.847 0.475 2.460", "H -2.745 -1.112 -1.441", "H -0.326 1.905 -0.491", "H -0.525 -2.569 -0.909", "H 0.347 -2.764 1.315", "H 1.818 -2.914 -0.568", "H 0.283 0.203 -1.232", "H 2.298 0.221 -0.237", "H 2.957 1.607 -0.003", "H 0.313 0.953 -2.644", "H -1.852 0.148 -1.586", "H 1.250 -0.072 1.744", "H -2.212 -0.127 0.488"], "the products' complex": ["O -2.531 0.908 0.011", "Ge -1.058 1.084 1.059", "O -0.609 2.726 1.667", "F -2.168 0.850 2.580", "O 1.704 -0.444 -1.532", "Si 3.274 -0.338 -1.030", "O -0.120 -0.378 1.576", "O 0.018 -2.367 -0.354", "O -2.375 -1.444 -1.533", "O 0.062 1.241 -0.421", "H 1.051 0.210 -1.124", "H -1.099 2.912 2.484", "H 3.848 1.001 -1.327", "H 3.393 -0.582 0.431", "H 4.033 -1.376 -1.766", "H -0.208 1.963 -1.006", "H -0.476 -0.703 2.418", "H 0.669 -1.900 -0.917", "H -2.469 -0.606 -1.030", "H -1.551 -1.838 -1.168", "H -0.066 -1.749 0.408", "H -3.319 0.832 0.574"], "saddle 4": ["O 1.046 0.148 1.716", "Ge -0.248 -0.686 0.771", "O -0.057 -1.189 -0.899", "F 0.172 -2.316 1.504", "O -1.882 -0.708 1.496", "Si -3.140 0.356 1.507", "O -0.554 0.722 -2.308", "O 3.106 0.806 -0.144", "O 2.526 -1.530 -1.613", "O -0.674 1.269 0.107", "H 1.479 -0.493 2.304", "H -0.276 -0.318 -1.655", "H -2.805 1.608 2.227", "H -4.243 -0.325 2.231", "H -3.605 0.685 0.137", "H 0.267 1.029 -2.720", "H 2.425 0.676 0.547", "H 2.989 0.020 -0.722", "H 2.550 -1.437 -2.577", "H 1.562 -1.462 -1.372", "H -0.620 1.232 -0.952", "H -0.019 1.915 0.417"]}, "run_times": ["search by a learned potential (OrbMol-v2) plus a model of solvation, 5 runs (11 to 22 atoms): 71 to 1,342 s each on 16 vCPUs (AMD EPYC).", "convergence of saddles, with the descents to their ends, by B3LYP-D4 in C-PCM water, in PySCF, 14 runs (22 atoms): 71 to 937 s each on 8 vCPUs (AMD EPYC, Intel Xeon).", "relaxation of the lowest candidates by B3LYP-D4 in C-PCM water, in PySCF, 5 runs (22 atoms): 324 to 370 s each on 8 vCPUs (AMD EPYC).", "vibrations by B3LYP-D4 in C-PCM water, in PySCF, 9 runs (22 atoms): 505 to 748 s each on 16 vCPUs (AMD EPYC, Intel Xeon).", "def2-TZVPD single points in PySCF, in four functionals in SMD water, and in ωB97M-V also in C-PCM and a vacuum, 16 runs (3 to 22 atoms): 18 to 1,630 s each on 4 vCPUs (AMD EPYC, Intel Xeon).", "relaxed scan of a bond by B3LYP-D4 in C-PCM water, in PySCF (22 atoms): 192 s on 8 vCPUs (AMD EPYC).", "relaxation of the lowest candidates by B3LYP-D4 in C-PCM water, in PySCF, 5 runs (3 to 11 atoms): 17 to 158 s each on 4 vCPUs (AMD EPYC).", "vibrations by B3LYP-D4 in C-PCM water, in PySCF, 5 runs (3 to 11 atoms): 7 to 219 s each on 4 vCPUs (AMD EPYC).", "search by a learned potential (OrbMol-v2) plus a model of solvation, 3 runs (3 to 8 atoms): 10 to 182 s each on 4 vCPUs (AMD EPYC)."]}